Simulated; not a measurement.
{"formula": "Rb4IrO4", "space_group": "I4/m", "property": "electric field gradients and quadrupole couplings", "method": {"name": "r²SCAN", "program": "dft", "known_error": "These runs use the DFT code's usual PAW data, as the ground state did."}, "notes": ["The gradients are for atoms at rest. Vzz is the tensor's principal value of largest size. A coupling is the size of eQVzz/h, for the isotope's tabulated quadrupole moment Q (Stone, IAEA, INDC(NDS)-0833, 2021).", "Spin–orbit coupling is left out, which can move the gradients at and beside Ir. In our tests it moved some heavy elements' by next to nothing, and Bi's in Bi₂Se₃ by over half.", "The gradients are those of the magnetic state, whose order, uneven filling of the orbitals or slight distortion can give a site a gradient or an asymmetry that the structure's symmetry forbids. Where it makes a site's atoms differ, the largest is given. An NQR line leaves out the hyperfine field of that order, which would split it.", "The gradient at Ir depends on how its open d shell is filled, which spin–orbit coupling, left out here, can change. In our tests on four salts of Fe with nearly degenerate d orbitals, the splittings were mostly 1.6 to 3 times too large.", "The remaining notes are on the crystal's structure and ground state.", "With spin–orbit coupling a gap in r²SCAN is usually too narrow, so it needn't be nearer the real one than the gap without.", "The magnetic orders were compared without spin–orbit coupling, which is strong on Ir, and can change which is lowest.", "r²SCAN can choose the wrong magnetic order, or give one to a crystal that really has none."], "caution": "The crystal's structure or ground state is in some doubt; see the notes after the results.", "values": {"sites": {"Rb": {"Vzz_1e21_V_per_m2": 6.83, "asymmetry": 0.03, "isotope": "87Rb", "quadrupole_coupling_size_MHz": 22.0, "highest_NQR_line_MHz": 11.0}, "Ir": {"Vzz_1e21_V_per_m2": 53.1, "asymmetry": 0.0, "Vzz_axis": "along c", "isotope": "191Ir", "quadrupole_coupling_size_MHz": 1048, "highest_NQR_line_MHz": 524}, "O": {"Vzz_1e21_V_per_m2": -7.41, "asymmetry": 0.28, "isotope": "17O", "quadrupole_coupling_size_MHz": 4.58, "highest_NQR_line_MHz": 1.36}}}, "structure": {"cell": {"a": 8.177, "c": 5.628}, "sites": [["Rb", "8h", 0.2064, 0.4075, 0], ["Ir", "2a", 0, 0, 0], ["O", "8h", 0.0715, 0.7762, 0]], "relaxed_in": "r²SCAN", "starting_structure": "a calculated one from the Alexandria database"}, "ground_state": {"method": "r²SCAN", "program": "dft", "energy_above_hull_meV_per_atom": 7, "magnetic_order": "antiferromagnetic"}, "notes_on_the_results": {"notes": ["By Löwdin's projections in the DFT code, Ir's d orbitals hold 7.01 electrons, and dxy + dx²−y² − (dxz + dyz)/2 − dz² is −0.76, with z along the axis of Vzz. These counts move charge from anions to cations, so they compare only between sites with like neighbours, and to about 0.03 electron. A positive imbalance makes Vzz more positive, but uneven p orbitals, which aren't counted, often outweigh it.", "The gradient at Ir is less sure than the known error says.", "The remaining notes are on the crystal's structure and ground state.", "The crystal lies 7 meV per atom above another structure of this formula, one built by analogy with a form of Cs₄IrO₄, in space group C2/m.", "Without a U, the gap in r²SCAN of a compound with moments on an open d shell can be several times too narrow."]}, "run_times": {"this_property": ["r²SCAN single point with electric field gradients (18 atoms, 128 k-points, spin-polarised): 26 s on 16 vCPUs (Intel Xeon).", "r²SCAN single point (18 atoms, 128 k-points, spin-polarised): 82 s on 16 vCPUs (Intel Xeon).", "Together these used 29 vCPU-minutes."]}}